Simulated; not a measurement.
{"formula": "BaMoO4", "space_group": "P2_1/m", "property": "point defect", "of": {"defect": "C on O's site", "site": ["O", "2e", 0.8044, 0.25, 0.7893]}, "method": {"name": "r²SCAN supercell at one k-point, searched from several starting structures in PBEsol, corrected for its size, and set against HSE06's band edges", "program": "VASP 6.6.1, with our DFT code for the band edges and the permittivity, and pydefect 0.10.1 for the correction", "known_error": "Twenty-four acceptors' levels were 0.26 eV from measured ones on average, and mostly too deep; formation energies were 0.5 eV off for Schottky and Frenkel pairs, nearly all in halides, and a like calculation of neutral oxygen vacancies was 0.8 eV off."}, "notes": ["Only the nearest neighbours are listed, so longer bonds may be left out.", "The remaining notes are on the crystal's structure and ground state.", "In a wide-gap oxide of Ti, V, Nb, Ta, Mo or W, the gap in r²SCAN is typically 0 to 15% below the measured edge of absorption, by our tests."], "caution": "Some of these results are doubtful; see the notes after them.", "structure": {"cell": {"a": 4.746, "b": 5.871, "c": 7.492, "beta": 98.77}, "sites": [["Ba", "2e", 0.1579, 0.25, 0.3157], ["Mo", "2e", 0.4341, 0.25, 0.789], ["O", "2e", 0.3615, 0.25, 0.012], ["O", "2e", 0.8044, 0.25, 0.7893], ["O", "4f", 0.3055, 0.0088, 0.6559]], "relaxed_in": "r²SCAN", "starting_structure": "a calculated one from the Alexandria database"}, "values": {"stable_charges": null, "transition_levels": null, "formation_energy_with_fermi_level_at_valence_band_top_eV": null, "formation_energy_with_fermi_level_in_mid_gap_eV": null}, "ground_state": {"method": "r²SCAN", "program": "our DFT code", "energy_above_hull_meV_per_atom": 55, "magnetic_order": "none"}, "notes_on_the_results": {"notes": ["Charges from +4 to −2 were calculated, in a supercell of 48 atoms whose images lie 9.5 Å apart. There, at one mean-value k-point, away from Γ, VASP relaxed 24 defect structures with PBEsol, and then, with r²SCAN, the best at each charge that the defect held. A relaxation stops, often at its first step in the second functional, once it is predicted to gain under 4 meV more in the first or 8 meV in the second, and that gain is counted. One that runs out of steps may have up to 50 meV left. The size correction (after Kumagai and Oba) uses a static permittivity of 7.8 to 12.2 by axis. Of two sites it is on the one that is lowest at a charge of −2, by 0.31 eV in PBEsol. Its other charges were started only there, and on another site its levels may differ.", "The band edges are HSE06's, by our DFT code, 5.6 eV apart. Aligned by the mean electrostatic potential, HSE06's valence-band top lies 0.72 eV below r²SCAN's, and its conduction-band bottom 0.38 eV above r²SCAN's, whose gap is 4.50 eV with the supercell's settings. Unless it is said below, a deep level stays put while those edges move, so its depth changes by that edge's shift.", "The defect's levels aren't settled, since at a charge of +4 and +3 the whole cell rearranged. Started from the same rearrangement, the perfect supercell gains nothing that matters in PBEsol, so the rearrangement is the defect's own, and reaches too far for this cell.", "The study goes on without counting those runs of the defect, so none of the numbers below is settled. That leaves no calculated state at a charge of +4 and +3, though one there may be stable. It may lie far lower, so any formation energy below may be far too high, and any charge beyond those that were calculated is a guess. As the Fermi level rises through the gap, the defect's charge goes from +2 to +1, then 0, then −2. (+2/+1) lies 2.55 eV above the valence-band top and 3.05 eV below the conduction-band bottom. (+1/0) lies 3.00 eV above the valence-band top and 2.60 eV below the conduction-band bottom. (0/−2) lies 4.34 eV above the valence-band top and 1.26 eV below the conduction-band bottom. It takes more than one electron at once (negative U), and there the charge −1 lies 0.21 eV higher.", "At a charge of −2, it has 1 Mo at 1.82 Å, where O had 1 Mo at 1.76 Å. At a charge of 0, it has 1 O at 1.40 Å and 1 Mo at 1.93 Å, where O had 1 Mo at 1.76 Å, and lies 0.4 Å off the site, and 2 O atoms have moved 1.3 to 1.4 Å towards the defect's site. At a charge of +1, with one unpaired electron and 70% of the atoms' spin on one C, one O and one Mo, it has 1 O at 1.34 Å, where O had 1 Mo at 1.76 Å (of which 1 Mo is now 2.03 Å away), and lies 0.4 Å off the site, and 2 O atoms have moved 1.4 to 1.5 Å off their sites. At a charge of +2, it has 2 O at 1.38 to 1.44 Å, where O had 1 Mo at 1.76 Å (of which 1 Mo is now 2.10 Å away), and lies 0.9 Å off the site, and 4 O atoms have moved 1.1 to 1.4 Å off their sites.", "Formation energy, not settled: 3.56 eV with the Fermi level in mid-gap (−1.79 eV at the valence-band top and 1.25 eV at the conduction-band bottom), under the conditions of growth that favour the defect most, with chemical potentials, counted from the elements at 0 K, of 0.00 eV for C and −3.03 eV for O, in equilibrium with elemental C and solid BaMoO₃ from the Materials Project. Where the energy is below zero, the defect would form until it had moved the Fermi level.", "At a charge of 0 the defect can capture a hole from the valence-band top, which frees 3.00 eV. Its luminescence isn't settled, since its levels aren't, so these numbers are only for information. The atoms then move, by 3.2 amu^½ Å in mass-weighted distance, and give 0.84 eV to phonons, so the emission peaks at 2.15 eV. Of that relaxation, 0.39 eV is the correction for the cell's size, mostly for the ions' polarisation beyond it. The motion and its forces are only those within the cell. By the forces that set off that motion, the phonons' mean energy is 87 meV, and so the Huang–Rhys factor is 9.6. That makes the band 0.64 eV wide at half its height in the cold, and 0.66 eV at 300 K. The two states' parabolas cross 1.4 eV up, which is the classical barrier to capture without light. Any error in HSE06's gap passes into these energies.", "At a charge of +4, +3, +2 and +1 at least one starting structure didn't settle, or rearranged the whole cell, and is left out. It didn't settle on every site, so a lower one may have been missed.", "These further numbers aren't settled. States at a charge of +4 and +3 aren't counted, since the whole cell rearranged. If they are counted, then by r²SCAN's own states, at +4, +3, +2, +1, 0, −1 and −2, (+4/+1) lies 2.71 eV below the conduction-band bottom, and the uncounted state at a charge of +3 misses being stable by 0.15 eV. The formation energy in mid-gap is then 3.29 eV, under the conditions of growth that favour the defect most.", "The remaining notes are on the crystal's structure and ground state.", "The crystal lies 55 meV per atom above another structure of this formula, a measured one (COD 2300459) in space group I4_1/a."]}, "run_times": {"this_property": ["Our DFT code, r²SCAN single point (12 atoms, 40 k-points): 5 s on 4 vCPUs (AMD EPYC).", "Our DFT code, HSE06 single point with band energies (12 atoms, 30 k-points, bands at 9 k-points): 47 s on 16 vCPUs (AMD EPYC).", "Our DFT code, r²SCAN single point with band energies (12 atoms, 90 k-points, bands at 4 k-points): 6 s on 4 vCPUs (AMD EPYC).", "Our DFT code, r²SCAN DFPT Γ-point phonons, permittivity and Born charges with their ground state (12 atoms, 40 k-points, further k-points of its own for the field's response): 26 s on 16 vCPUs (Intel Xeon).", "pydefect, finite-size charge corrections, 32 runs: 2 to 3 s each on 4 vCPUs, summing to 73 s.", "Its runs, timed or not, include those on the perfect crystal, and any on an element, but not those behind its hull of competing phases."]}}